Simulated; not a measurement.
{"formula": "Sr5V3O12F", "space_group": "P6_3/m", "property": "point defect", "of": {"defect": "F on O's site", "site": ["O", "12i", 0.0918, 0.3411, 0.5675]}, "method": {"name": "DD-RSH-CAM supercell at one k-point, with the atoms held where r²SCAN left them after a search in PBEsol, and corrected for its size", "program": "Our DFT code for the hybrid's energies, with VASP 6.6.1 for the search and the defect's orbitals, our DFT code for the band gap and the permittivities, and pydefect 0.10.1 for the correction", "known_error": "This sort of defect wasn't checked systematically, but donors' levels deeper than 0.1 eV were 0.4 eV from measured ones on average, and anion vacancies' 0.2 eV. Those checks against measurement, and any on this hybrid's levels in the notes, took its energies from VASP, and weren't repeated with our DFT code's, which are used here."}, "notes": ["Each charge's spin was chosen at a k-point that splits degenerate levels, and in PBEsol unless another came close there, so a higher one may be the true one. Only the nearest neighbours are listed, so longer bonds may be left out.", "The remaining notes are on the crystal's structure and ground state.", "In our tests on thirteen oxides of pentavalent V, the gap in r²SCAN was from 13% narrower than the measured one to 30% wider, and more often wider."], "caution": "Some of these results are doubtful; see the notes after them.", "values": {"host_band_gap_eV": 7.93, "stable_charges": null, "transition_levels": [{"charges": "+1/0", "above_valence_band_eV": 3.99, "below_conduction_band_eV": 3.95}, {"charges": "0/-1", "above_valence_band_eV": null, "below_conduction_band_eV": null}]}, "structure": {"cell": {"a": 10.008, "c": 7.43}, "sites": [["Sr", "4f", "1/3", "2/3", 0.0011], ["Sr", "6h", 0.0097, 0.2494, 0.25], ["V", "6h", 0.3991, 0.3678, 0.25], ["O", "6h", 0.1656, 0.6825, 0.25], ["O", "6h", 0.5297, 0.1268, 0.25], ["O", "12i", 0.0918, 0.3411, 0.5675], ["F", "2a", 0, 0, 0.25]], "relaxed_in": "r²SCAN", "starting_structure": "a calculated one from the Materials Project"}, "ground_state": {"method": "r²SCAN", "program": "our DFT code", "energy_above_hull_meV_per_atom": 0, "magnetic_order": "none"}, "notes_on_the_results": {"notes": ["Charges from +1 to −1 were calculated, in a supercell of 84 atoms whose images lie 10.0 Å apart. There, at one mean-value k-point, away from Γ, VASP relaxed 14 defect structures with PBEsol, and then, with r²SCAN, the best at each charge that the defect held. A relaxation stops, often at its first step in the second functional, once it is predicted to gain under 4 meV more in the first or 8 meV in the second, and that gain is counted. One that runs out of steps may have up to 50 meV left. The size correction (after Kumagai and Oba) uses a static permittivity of 8.3 to 10.6 by axis. Of three sites it is on the one that is lowest at a charge of +1, by 0.03 and 0.09 eV in PBEsol. Its other charges were started only there, and on another site its levels may differ.", "VASP then ran DD-RSH-CAM on three of the defect's structures and on the perfect cell, with the atoms held. Those are the states that were stable in r²SCAN or might become so, and the hybrid hasn't tested any other charge. The valence-band top is the perfect cell's highest level, moved by r²SCAN's step from its k-point to the true top, and the gap of 7.9 eV is DD-RSH-CAM's by our DFT code. DD-RSH-CAM's share of exact exchange falls from 100% at short range to 31% at long range, which is the inverse of the crystal's electronic permittivity, and is half way between at 0.4 Å. Where a band edge is made of d levels whose shell isn't full, DD-RSH-CAM's gap can be far too wide: by 1 to 3 eV in the monoxides from MnO to NiO (Liu et al., 2020, J. Phys.: Condens. Matter 32, 015502). In our tests it is 0.7 eV too wide in TiO₂, whose shell is empty, and in LiCoO₂, whose cobalt has no moment, it is 6.5 eV where HSE06 gives 4.2. Our DFT code then ran each of VASP's DD-RSH-CAM supercells again, with its own PAW files, starting from VASP's spins, and sought no other spin. The hybrid's energies and forces, the potentials for its size corrections and the perfect cell's levels are all our DFT code's. VASP's runs give only the shapes and heights of the defect's orbitals, which decide whether a state counts, and the atoms' shares of the spin.", "The study in r²SCAN has these doubts. At a charge of −1, but for the move of the conduction-band bottom to HSE06's, electrons are bound hardly more deeply than in the perfect crystal, if at all, and may lie on the host. So that charge isn't counted. Whether a charge more negative than 0 is stable isn't known, since that turns on an energy that this method can't give. The hybrid ran only on its structures, so a level beside a charge of −1 isn't settled here either.", "As the Fermi level rises through the gap, the defect's charge seems to go from +1 to 0, then −1. (+1/0) lies 3.99 eV above the valence-band top and 3.95 eV below the conduction-band bottom. (0/−1) isn't settled, and came out 6.08 eV above the valence-band top and 1.85 eV below the conduction-band bottom.", "Counting from the valence-band top, the study from r²SCAN's energies, in HSE06's gap of 5.7 eV, has (+1/0) at 3.75 eV; (0/−1) at 5.01 eV. That puts (+1/0) 1.91 eV and (0/−1) 0.65 eV below HSE06's conduction-band bottom. Not all of that study's levels are settled.", "At a charge of +1, it has 1 V at 1.83 Å and 1 Sr at 2.55 Å, where O had 1 V at 1.70 Å and 1 Sr at 2.52 Å. At a charge of 0, with one unpaired electron and 89% of the atoms' spin on one V, it has 1 V at 1.93 Å and 2 Sr at 2.52 Å, where O had 1 V at 1.70 Å and 2 Sr at 2.52 to 2.64 Å, and lies 0.5 Å off the site. At a charge of −1, with two unpaired electrons and 96% of the atoms' spin on one V, it has 1 V at 1.95 Å and 2 Sr at 2.47 to 2.60 Å, where O had 1 V at 1.70 Å and 2 Sr at 2.52 to 2.64 Å.", "At a charge of −1, DD-RSH-CAM leaves a force of 3.6 eV/Å, net of any in the perfect cell, on an atom, so that state might gain up to some tenths of an eV by relaxing."]}, "run_times": {"this_property": ["Our DFT code, r²SCAN DFPT permittivity and Born charges with their ground state (42 atoms, 3×3×3 k-mesh, further k-points of its own for the field's response): 39 s on 16 vCPUs (AMD EPYC).", "Our DFT code, RPA@r²SCAN dielectric matrix at one q-point with its ground state (42 atoms, 2 k-points, 2,689 empty bands, 100 eV screening cutoff): 3.2 min on 16 vCPUs (AMD EPYC).", "Our DFT code, DD-RSH-CAM single point (42 atoms, 12 k-points): 4.1 min on 16 vCPUs (Intel Xeon).", "Our DFT code, DD-RSH-CAM's screened stand-in single point with band energies (42 atoms, 12 k-points, bands at 6 k-points): 6.2 min on 16 vCPUs (Intel Xeon).", "Our DFT code, r²SCAN single point (42 atoms, 3×3×3 k-mesh): 19 s on 4 vCPUs (AMD EPYC).", "Our DFT code, HSE06 single point with band energies (42 atoms, 12 k-points, bands at 6 k-points): 4.7 min on 16 vCPUs (AMD EPYC).", "Our DFT code, r²SCAN single point with band energies (42 atoms, 36 k-points, bands at 4 k-points): 13 s on 16 vCPUs (AMD EPYC).", "Our DFT code, r²SCAN DFPT Γ-point phonons, permittivity and Born charges with their ground state (42 atoms, 3×3×3 k-mesh, further k-points of its own for the field's response): 3.0 min on 16 vCPUs (AMD EPYC).", "pydefect, finite-size charge corrections, 16 runs: 2 to 3 s each on 4 vCPUs, summing to 39 s.", "pydefect, finite-size charge corrections, 2 runs: 3 s each on 16 vCPUs (AMD EPYC).", "Our DFT code, DD-RSH-CAM single point of a supercell, 4 runs (84 atoms, 1 k-point): from 5.2 min to 17 min (spin-polarised) on 4 vCPUs (Intel Xeon), summing to 51 min.", "Its runs, timed or not, include those on the perfect crystal, and the semilocal search for the defect's structures."]}}